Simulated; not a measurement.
{"reaction": "WI2 → WI + I", "what": "Loss of I from tungsten diiodide as a radical, in the gas", "about": "Each species is calculated as one uncharged molecule in vacuum, in its lowest form found, whatever its form in a real solid, liquid or vapour. Molecules are chosen to fill series, and some have never been made.", "series": ["Loss of I from MI2 as a radical, in the gas", "Loss of X from WX2 as a radical, in the gas", "Loss of I from WIₙ as a radical, in the gas"], "method": {"program": "The DFT code, in Gaussian basis sets, with all electrons and scalar relativity (X2C).", "structures": "Shapes, conformers and spins were searched with the learned potential OrbMol-v2. The lowest few of each spin were then relaxed in PBE0-D3(BJ), which also gave the harmonic vibrations. That used x2c-TZVPPall on C and H, and the energies' basis on other atoms.", "energies": "Single points on those structures, each with a search for lower electronic states, in x2c-TZVPPall (quadruple zeta from K on) with added diffuse functions, and with no counterpoise correction. Open shells are unrestricted, and so is a singlet where that lowers it. Each species has the spin that is lowest in ωB97M-V, which is the main method. ωB97M(2) is a double hybrid. Its second-order term can fail badly for a partly filled d shell, above all in the first row.", "CCSD(T)": "On restricted Hartree–Fock orbitals, in x2c-TZVPPall, plus MP2's change on going to x2c-QZVPPall with added diffuse functions. Hf to Hg instead have cc-pwCVTZ-PP and cc-pwCVQZ-PP, with core potentials. The valence is correlated, with any shells just under it, and the rest is frozen. It isn't extrapolated to a complete basis.", "thermal_terms": "An ideal gas at 1 bar, of rigid rotors with PBE0-D3(BJ)'s unscaled harmonic vibrations. The entropy of modes under about 100 cm⁻¹ is damped by Grimme's formula. Only one conformer counts, so entropies and free energies of floppy molecules are rough. All the methods share these terms, and the spin–orbit shift.", "charges_and_bond_orders": "Intrinsic charges and spin populations come from the DFT code's own form of intrinsic atomic orbitals, and bond orders are Wiberg–Mayer indices in similar orbitals.", "spin_orbit_coupling": "Its shift is that of self-consistent two-component PBE0, in a triple-zeta basis with spin–orbit core potentials on heavy atoms. A light degenerate radical has its first-order lowering instead, and a free F, Cl or Br atom has its hydride's shift plus that lowering (an atom's from the DFT code's built-in PBE atom)."}, "check_against_measurements": "On 30 measured transition metals' bond enthalpies (nearly all to F, Cl or methyl, and none of them to Zr or Hf), ωB97M-V is off by a mean of 18 kJ/mol (4.8%), and passes the marks that were set beforehand. Its changes between like molecules are 23% off, and 47 of the 49 clear ones have the right sign. The other methods' mean errors are PBE0-D3(BJ) 3.7%, r²SCAN-D4 6.2%, ωB97M(2) 5.3%, CCSD(T) 3.8% on 25. CCSD(T)'s leaves out 1 case with a free Cu atom or opposed spins, withheld by a rule made after this check showed that such values can be far off.", "check_of_the_search": "Of 139 random reactions that were searched again, with 2.5 times the effort and other random starts, 0 of 263 species and 2 of 32 saddles came out over 4 kJ/mol lower. The largest fall in a barrier was 41 kJ/mol (13%). The reaction enthalpies moved by a mean of 0.1 kJ/mol (0.04%). That leaves out 1 whose repeat hadn't ended.", "products_less_reactants": {"enthalpy_at_298_K_kJ_per_mol": {"ωB97M-V": 293.7, "PBE0-D3(BJ)": 302.3, "r²SCAN-D4": 303.6, "ωB97M(2)": 313.6, "CCSD(T)": 306.7}, "agreement": "The 5 values agree on its sign. They span 20 kJ/mol, or 7% of ωB97M-V's.", "its_parts_kJ_per_mol": {"ωB97M-V electronic energy": 319.0, "spin–orbit shift": -25.1, "PBE0-D3(BJ) zero-point energy": -1.4, "heating to 298 K": 1.2}, "PBE0-D3(BJ)_entropy_at_298_K_J_per_mol_K": 111, "ωB97M-V_Gibbs_energy_at_1_bar_kJ_per_mol": {"298 K": 261, "500 K": 237, "700 K": 213}, "D3(BJ)_dispersion's_part_of_PBE0's_value_kJ_per_mol": 5.9}, "the_broken_bond_in_PBE0-D3(BJ)": {"ligand": "I", "distances_Å": {"W–I": 2.596}, "bond_order": 1.02, "relaxed_force_constant_N_per_m": 186, "ligand's_intrinsic_charge_e": -0.3, "ligand's_Bader_charge_e": -0.44, "electronic_energy_to_part_the_unrelaxed_fragments_kJ_per_mol": 326, "their_relaxation_afterwards_kJ_per_mol": {"the rest": 0, "the ligand": 0}}, "ceilings_on_the_rate": {"method": "A rough ceiling, as no path was searched: the equilibrium constant, times the rate at which the two products would rejoin if every collision of hard spheres 5 Å across did so, and at most kT/h. A barrier to rejoining, a change of spin or the need to line up makes the real rate lower, perhaps by powers of ten. It's the forward rate alone, in the high-pressure limit, so a small molecule at a reactor's pressure can be far slower, and a surface far faster. The rates aren't checked against measurements, and an error of 10 kJ/mol changes one 8-fold at 300 °C. The methods share their entropies, whose error can be tenfold too, and isn't in the spread.", "200 °C": {"log10_of_the_rate_per_s": {"ωB97M-V": -16.9, "PBE0-D3(BJ)": -17.9, "r²SCAN-D4": -18.0, "ωB97M(2)": -19.1, "CCSD(T)": -18.3}, "spread_across_methods_in_powers_of_ten": 2.2, "in_ωB97M-V": {"set_by": "the products' parting", "ΔH_kJ_per_mol": 294, "log10_of_the_prefactor_of_exp(−ΔH/RT)_per_s": 15.5}}, "300 °C": {"log10_of_the_rate_per_s": {"ωB97M-V": -11.2, "PBE0-D3(BJ)": -12.0, "r²SCAN-D4": -12.1, "ωB97M(2)": -13.1, "CCSD(T)": -12.4}, "spread_across_methods_in_powers_of_ten": 1.8, "in_ωB97M-V": {"set_by": "the products' parting", "ΔH_kJ_per_mol": 294, "log10_of_the_prefactor_of_exp(−ΔH/RT)_per_s": 15.5}}, "400 °C": {"log10_of_the_rate_per_s": {"ωB97M-V": -7.3, "PBE0-D3(BJ)": -7.9, "r²SCAN-D4": -8.0, "ωB97M(2)": -8.8, "CCSD(T)": -8.3}, "spread_across_methods_in_powers_of_ten": 1.5, "in_ωB97M-V": {"set_by": "the products' parting", "ΔH_kJ_per_mol": 294, "log10_of_the_prefactor_of_exp(−ΔH/RT)_per_s": 15.5}}}, "species": [{"species": "WI2", "name": "tungsten diiodide", "formula": "I2W", "spin": "quintet", "⟨S²⟩_in_ωB97M-V": 6.024, "spins_tried": ["singlet", "triplet", "quintet"], "electronic_energies_of_other_low_spins_over_this_one_kJ_per_mol": {"broken-symmetry triplet (a mixture of spins, with ⟨S²⟩ = 2.20 in ωB97M-V)": {"ωB97M-V": 52.3, "PBE0-D3(BJ)": 71.8, "r²SCAN-D4": 61.7, "ωB97M(2)": 55.9}}, "starts_relaxed": {"by the learned potential": 26, "by DFT, until clearly higher": 9}, "in_PBE0-D3(BJ)": {"bonds_to_the_centre": [{"ligand": "I", "count": 2, "distances_Å": {"W–I": 2.595}, "bond_order": 1.02, "relaxed_force_constant_N_per_m": 186, "ligand's_intrinsic_charge_e": -0.3}], "angles_degrees": {"I–W–I": [144]}, "centre's_charge_e": {"intrinsic": 0.59, "Bader": 0.89}, "centre's_intrinsic_spin_population": 4.03, "dipole_moment_D": 1.11, "highest_filled_level_eV": -6.03, "orbital_gap_eV": 2.33, "zero_point_energy_kJ_per_mol": 2.6, "entropy_at_298_K_J_per_mol_K": 355, "strongest_harmonic_infrared_bands_[cm⁻¹,km/mol]": [[177, 1], [230, 43]], "atoms_Å": "W 0.000 0.000 0.000; I 2.507 -0.646 0.183; I -2.159 -0.294 -1.411"}}, {"species": "WI", "name": "tungsten monoiodide", "formula": "IW", "spin": "sextet", "⟨S²⟩_in_ωB97M-V": 8.765, "spins_tried": ["doublet", "quartet", "sextet"], "starts_relaxed": {"by the learned potential": 30, "by DFT, until clearly higher": 3}, "in_PBE0-D3(BJ)": {"bonds_to_the_centre": [{"ligand": "I", "count": 1, "distances_Å": {"W–I": 2.604}, "bond_order": 1.07, "relaxed_force_constant_N_per_m": 179, "ligand's_intrinsic_charge_e": -0.34}], "centre's_charge_e": {"intrinsic": 0.34, "Bader": 0.46}, "centre's_intrinsic_spin_population": 4.97, "dipole_moment_D": 3.27, "highest_filled_level_eV": -5.92, "orbital_gap_eV": 3.07, "zero_point_energy_kJ_per_mol": 1.2, "entropy_at_298_K_J_per_mol_K": 285, "strongest_harmonic_infrared_bands_[cm⁻¹,km/mol]": [[201, 8]], "atoms_Å": "W 0.000 0.000 0.000; I -2.585 -0.088 -0.306"}}, {"species": "I", "name": "iodine atom", "formula": "I", "smiles": "[I]", "spin": "doublet", "⟨S²⟩_in_ωB97M-V": 0.753}], "run_times": ["search over shapes, conformers and spins, with the learned potential OrbMol-v2, 2 runs (2 to 3 atoms): 9 to 17 s each on 4 vCPUs (AMD EPYC, Intel Xeon).", "PBE0-D3(BJ) relaxations and vibrations, in the DFT code, 3 runs (1 to 3 atoms): 6 to 10,007 s each on 4 vCPUs (AMD EPYC).", "single points in four functionals, with PBE0's charges and bond orders, in the DFT code, 4 runs (1 to 3 atoms): 7 to 759 s each on 4 vCPUs (AMD EPYC).", "PBE0 single points without and with spin–orbit coupling, in the DFT code, 3 runs (1 to 3 atoms): 4 to 62 s each on 4 vCPUs (AMD EPYC).", "CCSD(T) in a triple-zeta basis, and MP2 in a quadruple-zeta one, in the DFT code (3 atoms): 125 s on 16 vCPUs (AMD EPYC).", "CCSD(T) in a triple-zeta basis, and MP2 in a quadruple-zeta one, in the DFT code (2 atoms): 50 s on 8 vCPUs (AMD EPYC).", "CCSD(T) in a triple-zeta basis, and MP2 in a quadruple-zeta one, in the DFT code (1 atoms): 5 s on 4 vCPUs (AMD EPYC).", "PBE0-D3(BJ) single points of the two unrelaxed fragments, in the DFT code (2 atoms): 19 s on 4 vCPUs (AMD EPYC)."]}